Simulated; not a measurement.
{"title": "On Cu(111) with an adatom, one Cu atom takes 1 Cl and then 1 py", "sort": "ligands on a metal's adatom", "process": "A model of a step in thermal atomic layer etching. Materials and reagents are varied systematically, so this pair needn't be a known or workable etch.", "surface": "Cu(111) with an adatom. The reacting atom is the added Cu. It starts with 3 Cu as neighbours.", "notation": "Each energy is that of its equation's right side less the left, so it's negative where energy is released. What isn't in square brackets is a gas. py is pyridine.", "series": [{"series": "On a face-centred cubic metal's (111) face with an adatom, a metal atom takes 1 Cl and then 1 py", "what_changes": "the metal", "here": "Cu"}, {"series": "On Cu(111) with an adatom, one Cu atom takes 1 Cl and then 1 of a neutral base", "what_changes": "the ligand", "here": "py"}], "method": {"slab": "The slab was cut from the crystal at r²SCAN+rVV10's lattice, with 3 atomic layers, of which the lowest is held at the bulk's places. One further atom sits where the crystal would go on. For this record DFT relaxed all but the 25 held atoms of the slab's 76 (Cu₇₆), in a periodic cell of 12.59 by 12.59 Å at 60° (1.37 nm²) that is 25 Å high.", "dft": "Plane-wave PAW DFT in our DFT code, with a cutoff of 570 eV (around which the plane waves fade out), a 3×3 mesh of k-points centred on Γ, Gaussian smearing of 0.1 eV and a dipole correction. Each gas is one molecule in a box, at the same cutoff. Structures were converged on r²SCAN+rVV10's own forces, to 0.03 eV/Å unless a doubt says otherwise, by our optimiser, in which a learned potential only chooses the next point. Each energy is then a single point with a search for lower electronic states, magnetic ones included. The values in rev-vdW-DF2 and RPBE are such single points on r²SCAN+rVV10's structures, and not those methods' own minima or saddles. RPBE has no dispersion term, so can put a state that dispersion binds, as it does a large adsorbed molecule, far too high.", "search": "Each changed surface was searched with the potential PET-MAD-S 1.6, learned from r²SCAN without spin, with D3(BJ) added, in 144 relaxations from random starts, short hot dynamics and ligands placed anew. The lowest forms were then annealed and ranked again by a second learned potential, for further starts. Only forms in which every ligand is whole and bonded to the reacting atom, and no other metal atom has moved by over 1.6 Å, were counted. Each ligand also had to be no more than 0.3 Å further from the adatom than from the terrace. Molecules' shapes and spins were searched with the learned potential OrbMol-v2. DFT relaxed the lowest one or few of each, and its own lowest is given. A lower form may exist.", "crystal": "The bulk crystal is Cu in the space group Fm-3m, relaxed in r²SCAN+rVV10, with a 22×22×22 mesh of k-points."}, "known_errors": ["This sort of step hasn't been checked against measurements on surfaces.", "A search with twice the effort and another seed led DFT to a form of one of the changed surfaces over 0.1 eV lower in 11 of 46 repeated cases (by up to 1.33 eV). Those repeats were made without any deeper search. On halides, slabs with 1.5 to 2.1 times the atoms changed 12 cases' energies by 0.076 eV on average (2.1% of their mean size), and by at most 0.22. VASP, on the same structures and where it found the same total moments, changed 26 cases' energies by 0.035 eV on average (1.3% of their mean size), and by at most 0.18. A finer k-mesh changed 24 cases' energies by 0.007 eV on average (0.2% of their mean size), and by at most 0.08.", "Molecules and crystals passed our check of the changes between like cases, against measured or tabulated enthalpies, which include the vibrations that these energies lack. r²SCAN+rVV10's mean errors, with their shares of the enthalpies' mean size, were 0.17 eV (5%) for 19 sublimations of halides, 0.10 eV (9%) for 13 gaseous dimers and adducts, 0.31 eV (33%) for 9 gas reactions that each exchange two to four F for Cl (half of it from InF₃ alone) and 0.33 eV (35%) for 4 reactions that form gaseous acetylacetonates. In the first two groups its values mostly lie above the enthalpies. On r²SCAN+rVV10's structures the four shares were 4, 8, 50 and 52% in HSE06-D3(BJ); 11, 10, 39 and 46% in rev-vdW-DF2; 43, 42, 41 and 53% in RPBE; 4, 5, 35 and 24% in ωB97M-V.", "Energies are electronic ones, extrapolated to no smearing, with no zero-point, thermal or entropy terms and no spin–orbit coupling. They hold for this slab and coverage, and the slab's size wasn't varied for this case.", "These are differences between minima. No barrier was calculated, nor any decomposition of the ligands, and each gas is the one written molecule, though some would condense or form larger ones."], "values": [{"quantity": "energy to take up the last ligand", "definition": "[the surface with 1 Cl on its Cu atom] + pyridine → [the surface with 1 Cl and 1 py on its Cu atom]", "eV": {"r²SCAN+rVV10": -1.53, "rev-vdW-DF2": -1.35, "RPBE": -0.42}, "agreement": "The 2 methods with dispersion agree on the sign, and span 0.18 eV, or 12% of r²SCAN+rVV10's value. RPBE, without dispersion, has the same sign as r²SCAN+rVV10."}, {"quantity": "energy for the atom to leave with its ligands", "definition": "[the surface with 1 Cl and 1 py on its Cu atom] → [the surface without its Cu atom] + CuCl(py)", "eV": {"r²SCAN+rVV10": 2.13, "rev-vdW-DF2": 1.62, "RPBE": 0.21}, "agreement": "The 2 methods with dispersion agree on the sign, and span 0.51 eV, or 24% of r²SCAN+rVV10's value. RPBE, without dispersion, has the same sign as r²SCAN+rVV10."}, {"quantity": "energy of the whole removal from this site", "definition": "[the starting surface] + HCl + pyridine → [the surface without its Cu atom] + CuCl(py) + 0.5 H₂", "eV": {"r²SCAN+rVV10": -0.79, "rev-vdW-DF2": -0.84, "RPBE": -0.9}, "agreement": "The 2 methods with dispersion agree on the sign, and span 0.05 eV, or 6% of r²SCAN+rVV10's value. RPBE, without dispersion, has the same sign as r²SCAN+rVV10."}, {"quantity": "energy of the whole removal from the bulk crystal", "definition": "[one Cu atom's share of the bulk crystal] + HCl + pyridine → CuCl(py) + 0.5 H₂", "eV": {"r²SCAN+rVV10": 0.18, "rev-vdW-DF2": -0.02, "RPBE": -0.18}, "agreement": "The 2 methods with dispersion lie on both sides of zero, and span 0.20 eV, or 111% of r²SCAN+rVV10's value. RPBE, without dispersion, has the opposite sign to r²SCAN+rVV10."}], "states": {"about": "All of these are r²SCAN+rVV10's, unless a key names another method. An atom's number is its place in the cell, and a bonded neighbour is any atom within about 1.3 times the sum of the covalent radii. Where a molecule has no bound empty level, its LUMO is a state of its box. A d band's centre is taken from 10 eV below the Fermi level to 5 eV above. The dipole is the whole cell's, and is positive where its positive end is on top. Numbers differ from state to state. Positions are those of the reacting atom, its ligands and their bonded neighbours, or of the atoms around a vacancy, with the vacuum along +z.", "each": [{"state": "the starting surface", "formula": "Cu₇₆", "bonded_neighbours_Å": {"Cu76": "Cu64 2.35, Cu68 2.35, Cu63 2.36"}, "bonds_that_tie_it_to_the_surface_Å": {"Cu76": [2.35, 2.35, 2.36]}, "bader_charges_e": {"Cu76": 0.03}, "work_function_eV": 4.63, "d_band_centres_from_the_fermi_level_eV": {"Cu76": -1.97}, "dipole_e_Å": 0.21, "positions_Å": "Cu63 7.53 4.35 10.07; Cu64 10.09 4.35 10.07; Cu68 8.81 6.57 10.07; Cu76 8.82 5.09 11.90"}, {"state": "the surface with 1 Cl on its Cu atom", "formula": "Cu₇₆Cl", "other_starts_relaxed_by_dft_lie_higher_by_eV": [0.0, 0.0, 0.23], "bonded_neighbours_Å": {"Cu76": "Cl77 2.20, Cu68 2.34, Cu64 2.34, Cu63 2.44"}, "bonds_that_tie_it_to_the_surface_Å": {"Cu76": [2.34, 2.34, 2.44]}, "ligands'_bonds_to_metal_atoms_Å": ["Cl: Cl77–Cu69 2.38, Cl77–Cu76 2.20"], "rise_from_its_starting_place_Å": -0.04, "bader_charges_e": {"Cu76": 0.28, "Cl77": -0.56}, "work_function_eV": 4.91, "d_band_centres_from_the_fermi_level_eV": {"Cu76": -2.21}, "dipole_e_Å": -0.04}, {"state": "the surface with 1 Cl and 1 py on its Cu atom", "formula": "Cu₇₆C₅H₅NCl", "other_starts_relaxed_by_dft_lie_higher_by_eV": [0.02, 0.02, 0.02, 0.02], "bonded_neighbours_Å": {"Cu76": "N78 1.96, Cl77 2.22, Cu63 2.46, Cu68 2.46, Cu64 2.52"}, "bonds_that_tie_it_to_the_surface_Å": {"Cu76": [2.46, 2.46, 2.52]}, "ligands'_bonds_to_metal_atoms_Å": ["Cl: Cl77–Cu67 2.36, Cl77–Cu76 2.22", "py: N78–Cu76 1.96"], "rise_from_its_starting_place_Å": 0.13, "bader_charges_e": {"Cu76": 0.47, "Cl77": -0.58, "N78": -1.31, "sum over the ligands": -0.52}, "work_function_eV": 4.05, "d_band_centres_from_the_fermi_level_eV": {"Cu76": -2.4}, "dipole_e_Å": 0.58, "positions_Å": "Cu63 7.55 4.32 10.03; Cu64 10.07 4.36 10.07; Cu67 6.30 6.54 10.21; Cu68 8.84 6.57 10.03; Cu76 8.71 5.14 12.03; Cl77 6.82 6.21 12.49; N78 10.17 4.31 13.04; C79 11.30 5.00 13.25; C80 12.49 4.39 13.62; C81 12.50 3.01 13.80; C82 11.33 2.30 13.60; C83 10.18 2.98 13.23; H84 11.25 6.07 13.08; H85 13.38 4.99 13.75; H86 13.42 2.50 14.06; H87 11.29 1.22 13.71; H88 9.25 2.46 13.04"}, {"state": "pyridine", "formula": "C₅H₅N", "bader_charges_e": {"N1": -1.24}}, {"state": "the surface without its Cu atom", "formula": "Cu₇₅", "work_function_eV": 4.79, "dipole_e_Å": 0.0}, {"state": "CuCl(py)", "formula": "CuC₅H₅NCl", "bonded_neighbours_Å": {"Cu1": "N3 1.85, Cl2 2.04"}, "bader_charges_e": {"Cu1": 0.56, "Cl2": -0.64, "N3": -1.28}, "homo_lumo_gap_eV": {"r²SCAN+rVV10": 2.44}, "positions_Å": "Cu1 7.15 10.25 9.83; Cl2 6.11 11.66 10.87; N3 8.10 8.96 8.90; C4 7.63 8.46 7.74; C5 8.31 7.50 7.02; C6 9.52 7.02 7.50; C7 10.01 7.53 8.69; C8 9.28 8.49 9.36; H9 6.69 8.86 7.40; H10 7.89 7.14 6.09; H11 10.07 6.27 6.95; H12 10.95 7.19 9.11; H13 9.62 8.92 10.30"}, {"state": "HCl", "formula": "HCl", "bonded_neighbours_Å": {"H1": "Cl2 1.28"}, "bader_charges_e": {"H1": 0.29, "Cl2": -0.29}}, {"state": "H₂", "formula": "H₂", "bonded_neighbours_Å": {"H1": "H2 0.74"}, "bader_charges_e": {"H1": 0.0, "H2": 0.0}}]}, "run_times": ["r²SCAN+rVV10 relaxation in our DFT code, with the learned potential PET-MAD choosing the steps, 11 runs (75 to 88 atoms): 190 to 588 s each on 16 vCPUs (AMD EPYC, Intel Xeon).", "r²SCAN+rVV10 single point in our DFT code, with a search for lower electronic states, 11 runs (75 to 88 atoms): 837 to 2,259 s each on 16 vCPUs (AMD EPYC, Intel Xeon).", "rev-vdW-DF2 single point in our DFT code, with a search for lower electronic states, 4 runs (75 to 88 atoms): 453 to 545 s each on 16 vCPUs (AMD EPYC, Intel Xeon).", "RPBE single point in our DFT code, with a search for lower electronic states, 4 runs (75 to 88 atoms): 317 to 704 s each on 16 vCPUs (AMD EPYC, Intel Xeon).", "search for low forms with the learned potential PET-MAD and D3(BJ), 3 runs (75 to 88 atoms): 956 to 1,498 s each on 16 vCPUs (AMD EPYC, Intel Xeon).", "anneals by molecular dynamics, and relaxations with a learned potential, and not DFT, 3 runs (75 to 88 atoms): 78 to 103 s each on one shared H100.", "search for a molecule's low forms with the learned potential OrbMol-v2, 4 runs (2 to 13 atoms): 9 to 45 s each on 8 vCPUs (AMD EPYC, Intel Xeon).", "r²SCAN+rVV10 relaxation of a molecule in our DFT code, with the learned potential OrbMol-v2 choosing the steps, 4 runs (2 to 13 atoms): 10 to 208 s each on 16 vCPUs (AMD EPYC, Intel Xeon).", "r²SCAN+rVV10 single point of a molecule in our DFT code, with a search for lower electronic states, 4 runs (2 to 13 atoms): 37 to 161 s each on 8 vCPUs (AMD EPYC).", "rev-vdW-DF2 single point of a molecule in our DFT code, with a search for lower electronic states, 4 runs (2 to 13 atoms): 16 to 87 s each on 8 vCPUs (AMD EPYC).", "RPBE single point of a molecule in our DFT code, with a search for lower electronic states, 4 runs (2 to 13 atoms): 8 to 41 s each on 8 vCPUs (AMD EPYC).", "r²SCAN+rVV10 single point of the bulk crystal in our DFT code, with a search for lower electronic states (1 atoms): 5 s on 16 vCPUs (AMD EPYC).", "rev-vdW-DF2 single point of the bulk crystal in our DFT code, with a search for lower electronic states (1 atoms): 6 s on 16 vCPUs (AMD EPYC).", "RPBE single point of the bulk crystal in our DFT code, with a search for lower electronic states (1 atoms): 5 s on 16 vCPUs (AMD EPYC)."]}